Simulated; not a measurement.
{"formula": "Li5NiSi2O8", "space_group": "C2", "property": "magnetic ground state among collinear orders", "method": {"name": "r²SCAN+U (U = 2.4 eV on Ni)", "program": "dft", "known_error": "On oxides and halides with a U in our tests, it told rightly whether a magnet has a net moment or is an antiferromagnet in 158 of 184, missed measured ordered moments by 0.3 μB on average, and gave an order to 10 of 11 that really have none. Its competing phases and elements may have used any of our builds. Put on one zero, their energies agreed within 0.13 meV per atom in nine of ten, but about one magnetic run in fifty ended in another state."}, "notes": ["The moments are spins alone, and a site's is that within a sphere whose radius is about 0.4 of its atom's shortest bond.", "A label such as O2 counts that element's sites, in the structure's order.", "In our tests on oxides, the gap in r²SCAN with a U missed measured ones by 0.5 eV on average, and was about as often too wide as too narrow."], "caution": "Some of these results are doubtful; see the notes after them.", "values": {"magnetic_order": "ferromagnetic", "kind_of_order_is_decided_in_this_method": false, "net_moment_μB_per_formula_unit": 3.0, "magnetisation_T": 0.21, "site_moments_μB": {"Ni": 1.95, "O2": 0.19, "O3": 0.15}, "list_of_orders": [{"order": "spins opposed in none of the Ni–Ni pairs at 5.14 Å, all at 6.22 Å and none at 7.32 Å", "energy_meV_per_magnetic_atom": -0.3}, {"order": "parallel spins", "energy_meV_per_magnetic_atom": 0}, {"order": "spins opposed in half of the Ni–Ni pairs at 5.14 Å, all at 6.22 Å and all at 7.32 Å", "energy_meV_per_magnetic_atom": 1.2}, {"order": "spins opposed in half of the Ni–Ni pairs at 5.14 Å, all at 6.22 Å and none at 7.32 Å", "energy_meV_per_magnetic_atom": 1.2}, {"order": "spins opposed in all of the Ni–Ni pairs at 5.14 Å, all at 6.22 Å and none at 7.32 Å", "energy_meV_per_magnetic_atom": 2.6}]}, "structure": {"cell": {"a": 7.23, "b": 7.32, "c": 6.223, "beta": 90.41}, "sites": [["Li", "2a", 0, 0, 0], ["Li", "2a", 0, 0.3514, 0], ["Li", "2b", 0, 0.3628, 0.5], ["Li", "4c", 0.1889, 0.6522, 0.7612], ["Ni", "2b", 0, 0.9917, 0.5], ["Si", "4c", 0.1762, 0.6629, 0.246], ["O", "4c", 0.0292, 0.4992, 0.2511], ["O", "4c", 0.0445, 0.8525, 0.2619], ["O", "4c", 0.1923, 0.1617, 0.5323], ["O", "4c", 0.1985, 0.1718, 0.9643]], "relaxed_in": "r²SCAN+U (U = 2.4 eV on Ni)", "starting_structure": "a calculated one from the Alexandria database"}, "ground_state": {"method": "r²SCAN+U", "program": "dft", "energy_above_hull_meV_per_atom": 65}, "notes_on_the_results": {"notes": ["By their coarse meshes of k-points, the list's energies can be several meV off.", "The magnetic order is undecided, since the lowest states are too close to rank with confidence. One of them has opposed spins and no net moment, and the values are for another.", "No state is clearly lower than this one, of those found from eight collinear starts. The list's distances and energies, per Ni, are from rougher runs with fewer k-points, on the structure relaxed from parallel spins. With the full k-points, and relaxed only where that promised a gain, the best other state lies 0.2 meV per Ni lower. That is so slight that parallel spins are shown by convention. In the rougher runs, an opposed order at +2.6 meV per Ni has a gap in r²SCAN+U that is 0.11 eV wider than parallel spins'. The list leaves out further states, from +1.5 up.", "The electrons with a U may settle in several states, and this is the lowest that a search found in this cell."]}}